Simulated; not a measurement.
{"formula": "AgZn2MnS4", "space_group": "I-42m", "property": "plasma frequency and Fermi velocity", "method": {"name": "r²SCAN", "program": "The DFT code and BoltzTraP2 26.3.1", "known_error": "In our tests on 28 metals, its plasma frequencies missed the measured ones by 13% in the median and were mostly too high, most of all in the magnets Fe and FeSn, at 1.7 and 2.6 times the measured."}, "notes": ["BoltzTraP2 interpolated the bands from 301 irreducible k-points. The sums over the Fermi surface are at 300 K, without spin–orbit coupling. The plasma frequency is Drude's, unscreened. All electrons are taken to have one mean free path λ, which isn't calculated. Correlations that make electrons heavier are left out.", "These are the figures of the magnetic order that is given, and can change much with that order.", "The remaining notes are on the crystal's structure and ground state.", "Without a U, r²SCAN can turn an insulating sulfide or selenide with moments into a metal, as r²SCAN did GaV₄S₈ in our tests, though most such metals had no gap in HSE06 either.", "r²SCAN can give a metal moments that are too large, or that the real one lacks, and can choose the wrong order."], "caution": "The crystal's structure or ground state is in some doubt; see the notes after the results.", "values": {"plasma_frequency_eV": 2.09, "rms_fermi_velocity_1e5_m_per_s": 3.09, "resistivity_times_mean_free_path_1e-16_ohm_m2": 37.5, "lowest_plasma_frequency_eV": 1.66, "highest_plasma_frequency_eV": 2.28, "resistivity_times_mean_free_path_along_best_axis_1e-16_ohm_m2": 31.6, "resistivity_times_mean_free_path_along_worst_axis_1e-16_ohm_m2": 59.9, "spin_polarisation_of_current_percent": 100}, "structure": {"cell": {"a": 5.388, "c": 11.333}, "sites": [["Ag", "2a", 0, 0, 0], ["Zn", "4d", 0, 0.5, 0.25], ["Mn", "2b", 0, 0, 0.5], ["S", "8i", 0.2362, 0.2362, 0.3683]], "relaxed_in": "r²SCAN", "starting_structure": "a calculated one from the Alexandria database"}, "ground_state": {"method": "r²SCAN", "program": "dft", "energy_above_hull_meV_per_atom": 65, "magnetic_order": "ferromagnetic"}, "notes_on_the_results": {"notes": ["The plasma frequency is 2.28 eV in the ab plane and 1.66 along c, with a root mean square of 2.09.", "The resistivity times λ is 31.6 × 10⁻¹⁶ Ω m² in the ab plane and 59.9 along c, with a harmonic mean of 37.5.", "The mean plasma frequency is 2.09 eV for the majority spin and 0.00 eV for the minority spin, which add in squares. In these sums the two spins have 0.36 and 0.00 states per eV and atom. With one relaxation time, the current's spin polarisation is 100%, in favour of the majority spin.", "The remaining notes are on the crystal's structure and ground state.", "The Mn ions lie on a symmetry axis and, by a rough count from the net moment, may have their d level partly filled. Uniform strains that split it led to no clearly lower state, but no run started from a Jahn–Teller distortion that alternates from ion to ion. So r²SCAN could have missed a gap that needs such a distortion, or an order of the orbitals or charges."]}, "run_times": {"this_property": ["r²SCAN single point with band energies, 5 runs (8 atoms, 600 k-points, spin-polarised): from 13 s (bands at 50 k-points) to 38 s (bands at 320 k-points) on 16 vCPUs (AMD EPYC), summing to 2.1 min.", "BoltzTraP2, band interpolation and Boltzmann transport, 3 runs (8 atoms, 4 bands): from 2 s (50 irreducible k-points) to 3 s (301 irreducible k-points) on 4 vCPUs (AMD EPYC), summing to 8 s.", "Together these used 34 vCPU-minutes."]}}